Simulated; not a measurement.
{"formula": "CuGaCr4S8", "space_group": "F-43m", "property": "phonon spectrum", "method": {"name": "harmonic phonons by finite displacements in r²SCAN", "program": "The DFT code for the forces and phonopy 4.13 for the interpolation, with our own scripts for the force constants and sums", "known_error": "In our tests of r²SCAN on magnetic insulators, mostly with a U, the highest optical frequency at Γ, without any longitudinal shift, was typically 1% from the measured one and at worst 35% (17 crystals), and the entropy, which lacks the spins' part, up to 22% too low (4)."}, "notes": ["The force constants are from frozen waves at 4 distinct wavevectors, on a superlattice that is at least 14 Å across.", "Its magnetic state has less symmetry than its space group, as has any distortion that comes with it, which can split modes, and where it makes two kinds of one named point, the softer is listed.", "The LO–TO splitting is from Born charges and ε∞ found by perturbation theory with PBEsol+U, on the crystal as relaxed in PBEsol+U, with a U of 2.8 eV on Cr, so the longitudinal modes and the highest frequency are less sure than the rest.", "The sums over the modes are given whether or not the crystal survives to each temperature, and leave out anharmonicity, thermal expansion and the spins' part.", "An instability between the calculated wavevectors could be missed, as could a weak one to a uniform strain.", "The Debye temperature is that of a Debye spectrum with the same mean frequency, and can lie far from the usual one, which rests on the sound waves.", "The dispersion's lines are in the reciprocal axes of the conventional cell, and run from Γ up to the wave that doubles the primitive cell. A point with * is interpolated, which is least sure for the lowest branches, and can make a real mode imaginary. At ζ = 0 the longitudinal modes have their shift for that direction. The moments make some equivalent directions unlike. Each line is only one of those, and its indices don't say which.", "The remaining notes are on the crystal's structure and ground state.", "r²SCAN can choose the wrong magnetic order, or give one to a crystal that really has none."], "caution": "The crystal's structure or ground state is in some doubt; see the notes after the results.", "values": {"has_imaginary_modes": false, "highest_frequency_cm-1": 398, "optical_frequencies_at_gamma_cm-1": [122, 122, 122, 136, 136, 142, 142, 142, 142, 202, 208, 234, 234, 242, 243, 243, 243, 255, 256, 293, 300, 300, 302, 310, 310, 311, 316, 316, 332, 332, 337, 352, 352, 355, 377, 377, 380, 382, 388], "frequencies_at_zone_boundary_cm-1": {"L": [79, 80, 98, 100, 120, 121, 125, 133, 146, 166, 174, 177, 188, 188, 190, 225, 230, 256, 257, 258, 261, 273, 274, 296, 297, 300, 303, 304, 314, 315, 327, 331, 333, 339, 352, 355, 355, 364, 365, 377, 387, 398], "X": [88, 93, 115, 118, 122, 126, 127, 132, 165, 174, 176, 180, 187, 188, 194, 194, 224, 225, 251, 261, 275, 277, 282, 295, 296, 301, 307, 309, 310, 312, 330, 332, 339, 345, 349, 351, 366, 368, 370, 370, 371, 387]}, "dispersion_cm-1": {"(ζ, 0, 0)": {"ζ = 0": [0, 0, 0, 122, 122, 122, 136, 136, 142, 142, 142, 142, 202, 208, 234, 234, 242, 243, 243, 243, 255, 256, 293, 300, 302, 304, 310, 310, 311, 316, 316, 332, 337, 339, 353, 355, 358, 377, 380, 382, 385, 388], "ζ = 1/2*": [56, 60, 96, 120, 122, 123, 129, 132, 134, 152, 155, 156, 197, 202, 218, 222, 230, 248, 257, 258, 260, 262, 273, 297, 298, 309, 310, 311, 312, 312, 321, 333, 336, 340, 351, 353, 358, 374, 375, 375, 383, 389], "ζ = 1": [88, 93, 115, 118, 122, 126, 127, 132, 165, 174, 176, 180, 187, 188, 194, 194, 224, 225, 251, 261, 275, 277, 282, 295, 296, 301, 307, 309, 310, 312, 330, 332, 339, 345, 349, 351, 366, 368, 370, 370, 371, 387]}, "(ζ, ζ, 0)": {"ζ = 0": [0, 0, 0, 122, 122, 122, 136, 136, 142, 142, 142, 142, 202, 208, 234, 234, 242, 243, 243, 243, 255, 256, 293, 300, 302, 304, 310, 310, 311, 316, 316, 332, 337, 339, 353, 355, 358, 377, 380, 382, 385, 388], "ζ = 1/2*": [72, 79, 105, 116, 119, 121, 132, 140, 143, 145, 157, 177, 190, 195, 213, 219, 224, 250, 252, 261, 263, 271, 273, 296, 300, 300, 306, 307, 314, 314, 326, 330, 335, 341, 352, 353, 359, 363, 367, 378, 386, 391], "ζ = 1": [88, 88, 115, 115, 120, 126, 126, 128, 161, 174, 176, 176, 187, 188, 194, 194, 233, 238, 249, 260, 276, 276, 284, 295, 295, 302, 307, 307, 307, 310, 332, 332, 334, 341, 350, 350, 365, 365, 367, 369, 371, 386]}, "(ζ, ζ, ζ)": {"ζ = 0": [0, 0, 0, 122, 122, 122, 136, 136, 142, 142, 142, 142, 202, 208, 234, 234, 242, 243, 243, 243, 255, 256, 293, 300, 301, 304, 310, 310, 311, 316, 316, 332, 335, 341, 353, 354, 360, 377, 379, 382, 386, 388], "ζ = 1/4*": [46, 47, 91, 117, 118, 124, 125, 130, 137, 146, 157, 158, 197, 201, 224, 228, 233, 249, 253, 254, 262, 264, 273, 298, 299, 306, 309, 309, 314, 315, 317, 331, 335, 341, 352, 354, 360, 371, 372, 378, 386, 394], "ζ = 1/2": [79, 80, 98, 100, 120, 121, 125, 133, 146, 166, 174, 177, 188, 188, 190, 225, 230, 256, 257, 258, 261, 273, 274, 296, 297, 300, 303, 304, 314, 315, 327, 331, 333, 339, 352, 355, 355, 364, 365, 377, 387, 398]}}, "density_of_states": {"bin_width_cm-1": 20, "percent_of_modes": [0, 0, 1, 1, 3, 6, 8, 4, 5, 5, 3, 4, 6, 8, 5, 12, 7, 9, 8, 5]}, "mean_frequency_cm-1": 251, "mean_frequency_by_element_cm-1": {"Cu": 129, "Ga": 182, "Cr": 237, "S": 282}, "debye_temperature_of_the_mean_frequency_K": 481, "widest_gap_cm-1": 0, "zero_point_energy_meV_per_atom": 46.7, "vibrational_free_energy_meV_per_atom": {"50 K": 46, "100 K": 45, "200 K": 33, "298 K": 13, "600 K": -90, "1000 K": -286}, "vibrational_entropy_J_per_K_mol_atoms": {"50 K": 1.3, "100 K": 5.7, "200 K": 15.9, "298 K": 24.1, "600 K": 40.3, "1000 K": 52.8}, "isochoric_heat_capacity_J_per_K_mol_atoms": {"50 K": 3.2, "100 K": 10.3, "200 K": 18.8, "298 K": 21.8, "600 K": 24.1, "1000 K": 24.6}, "isochoric_specific_heat_at_298_K_J_per_g_K": 0.511, "mean_on_site_force_constant_N_per_m": {"Cu": 71, "Ga": 167, "Cr": 197, "S": 162}, "rms_displacement_along_one_axis_at_298_K_Å": {"Cu": 0.096, "Ga": 0.078, "Cr": 0.073, "S": 0.076}, "rms_displacement_along_one_axis_at_0_K_Å": {"Cu": 0.048, "Ga": 0.04, "Cr": 0.041, "S": 0.047}}, "structure": {"cell": {"a": 9.942}, "sites": [["Cu", "4a", 0, 0, 0], ["Ga", "4c", 0.25, 0.25, 0.25], ["Cr", "16e", 0.6283, 0.6283, 0.6283], ["S", "16e", 0.3831, 0.3831, 0.3831], ["S", "16e", 0.8669, 0.8669, 0.8669]], "relaxed_in": "r²SCAN", "starting_structure": "a calculated one from the Materials Project"}, "ground_state": {"method": "r²SCAN", "program": "dft", "energy_above_hull_meV_per_atom": 0, "magnetic_order": "antiferromagnetic"}, "notes_on_the_results": {"notes": ["The optical frequencies at Γ are without the shift of the longitudinal modes, which takes none above the highest.", "The zone's boundary is listed only where a wave doubles the cell. The softest mode there has 41% of its kinetic energy on S, 38% on Cr and 18% on Cu, and moves the atoms mostly across the wavevector.", "The spectrum has no gap wider than 6 cm⁻¹.", "The forces are those of its calculated antiferromagnetic order at 0 K.", "The remaining notes are on the crystal's structure and ground state.", "Without a U, the gap in r²SCAN of a compound with moments on an open d shell can be several times too narrow."]}, "run_times": {"this_property": ["r²SCAN single point, 60 runs (spin-polarised): from 40 s (28 atoms, 108 k-points) to 3.7 min (56 atoms, 54 k-points) on 16 vCPUs (AMD EPYC), summing to 2.7 h.", "PBEsol+U single point (28 atoms, 36 k-points, spin-polarised): 35 s on 4 vCPUs (AMD EPYC).", "PBEsol+U single point, 2 runs (28 atoms, spin-polarised): 20 s (96 k-points) and 24 s (128 k-points) on 16 vCPUs (AMD EPYC).", "PBEsol+U relaxation (28 atoms, 36 k-points, spin-polarised, 5 steps): 23 s on 16 vCPUs (AMD EPYC).", "PBEsol+U single point with band energies, 2 runs (28 atoms, 96 k-points, spin-polarised): 23 s (bands at 3 k-points) and 42 s (bands at 39 k-points) on 16 vCPUs (AMD EPYC).", "PBEsol+U DFPT permittivity and Born charges with their ground state (28 atoms, 64 k-points, further k-points of its own for the field's response, spin-polarised): 2.2 min on 16 vCPUs (AMD EPYC).", "phonopy, phonon spectrum and thermal properties from given force constants (14 atoms): 9 s on 4 vCPUs (Intel Xeon).", "phonopy, phonon density of states from given force constants (14 atoms): 5 s on 4 vCPUs (Intel Xeon).", "phonopy, phonon dispersion from given force constants (14 atoms): 2 s on 4 vCPUs (Intel Xeon).", "Together these used 44 vCPU-hours."]}}